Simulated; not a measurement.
{"formula": "Hf2PdGa", "space_group": "P4/mmm", "property": "plasma frequency and Fermi velocity", "method": {"name": "r²SCAN", "program": "The DFT code and BoltzTraP2 26.3.1", "known_error": "In our tests on 28 metals, its plasma frequencies missed the measured ones by 13% in the median and were mostly too high, most of all in the magnets Fe and FeSn, at 1.7 and 2.6 times the measured."}, "notes": ["BoltzTraP2 interpolated the bands from 252 irreducible k-points. The sums over the Fermi surface are at 300 K, without spin–orbit coupling. The plasma frequency is Drude's, unscreened. All electrons are taken to have one mean free path λ, which isn't calculated. Correlations that make electrons heavier are left out."], "structure": {"cell": {"a": 3.039, "c": 7.739}, "sites": [["Hf", "2g", 0, 0, 0.2478], ["Pd", "1c", 0.5, 0.5, 0], ["Ga", "1d", 0.5, 0.5, 0.5]], "relaxed_in": "r²SCAN", "starting_structure": "a calculated one from the Alexandria database"}, "values": {"plasma_frequency_eV": 4.4, "rms_fermi_velocity_1e5_m_per_s": 4.67, "resistivity_times_mean_free_path_1e-16_ohm_m2": 12.6, "lowest_plasma_frequency_eV": 3.9, "highest_plasma_frequency_eV": 4.63, "resistivity_times_mean_free_path_along_best_axis_1e-16_ohm_m2": 11.2, "resistivity_times_mean_free_path_along_worst_axis_1e-16_ohm_m2": 16.7}, "ground_state": {"method": "r²SCAN", "program": "dft", "energy_above_hull_meV_per_atom": 127, "magnetic_order": "none"}, "notes_on_the_results": {"notes": ["The plasma frequency is 4.63 eV in the ab plane and 3.90 along c, with a root mean square of 4.40. On their own k-mesh, these sums have 0.61 states per eV and atom at the Fermi level.", "The resistivity times λ is 11.2 × 10⁻¹⁶ Ω m² in the ab plane and 16.7 along c, with a harmonic mean of 12.6."]}, "run_times": {"this_property": ["r²SCAN single point with band energies, 3 runs (4 atoms, 588 k-points): from 10 s (bands at 105 k-points) to 15 s (bands at 320 k-points) on 4 vCPUs (Intel Xeon), summing to 36 s.", "BoltzTraP2, band interpolation and Boltzmann transport, 2 runs (4 atoms, 4 bands): 6 s (105 irreducible k-points) and 8 s (252 irreducible k-points) on 4 vCPUs (AMD EPYC).", "Together these used 3.3 vCPU-minutes."]}}